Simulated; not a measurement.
{"material": "Pd(111) on Si₃N₄(10−10) (β-silicon nitride structure)", "family": "metal films on covalent crystals", "design": {"metal": "Pd(111)", "substrate": "Si3N4(10-10)"}, "interface": "Pd(111) on Si₃N₄(10−10) (β-silicon nitride structure)", "metal_structure": "fcc", "model": "A clean film on a clean face, at 0 K. It is strained to a common cell with at least six of its atoms to a layer, and never to a smaller one or a multiple of that, even where the two lattices match, so it usually meets the face at many different sites. The work of adhesion is the work to part them, or twice the metal's surface energy if that is less. The contact angle follows from it by the Young–Dupré equation.", "method": "r²SCAN+rVV10 with PAW at 450 eV, in the DFT code. The learned potential PET-MAD searched for the face's reconstruction and the film's placing, and DFT relaxed the lowest that it found, with the ceramic's lower half held and the film's outer layers rigid. There is no dipole correction. Each material's crystal and surface energy, and an insulator's band edges, were calculated once beforehand, and aren't among this design's timed runs.", "check_against_measurements": {"summary": "This method failed its check. The work of adhesion was compared with published wetting, mostly read at second hand. Nearly all is of liquid drops, whose works were divided by 0.78, the median ratio of the liquids' measured tensions to the calculated surface energies. On 27 pairs, changes were 0.65 J/m² off, where 0.45 was allowed and predicting none gives 0.61, and the values were 0.7 J/m² too high on average, perhaps because the measured faces were oxidised. Changes of metal on one crystal were 0.44 off, against 0.70, and changes of crystal 0.92, against 0.36. The angle was not scored, and the height and the barrier are unchecked. Only six of the listed crystals were compared, and no film of Sb, Bi or a compound.", "properties": {}}, "work_of_adhesion_J_per_m2": 2.44, "work_to_part_J_per_m2": 2.44, "work_to_part_before_sides_relax_J_per_m2": 3.54, "work_to_part_by_PET_MAD_J_per_m2": 2.01, "contact_angle_degrees": 73, "metal_surface_energy_J_per_m2": 1.89, "ceramic_surface_energy_mean_of_both_faces_J_per_m2": 2.86, "first_layer_above_highest_ceramic_atom_angstrom": 1.86, "first_layer_to_nearest_ceramic_atom": {"Pd–Si": {"least_angstrom": 2.24, "mean_angstrom": 2.8}, "Pd–N": {"least_angstrom": 2.06, "mean_angstrom": 2.68}}, "in_the_top_angstrom_of_a_cell_of_the_bare_face": "3 N and 3 Si", "area_angstrom2": 88.2, "film_principal_strains": [0.0038, -0.0427], "angle_as_laid_between_film_shortest_in_plane_bond_and_face_shortest_repeat_degrees": 23.6, "k_mesh": [3, 3, 1], "electron_barrier_with_HSE06_edges_eV": 3.96, "ceramic_HSE06_gap_on_its_mesh_eV": 5.77, "barrier_range_over_the_middle_atoms_eV": 0.97, "barrier_definition": "The bulk's HSE06 conduction edge, lined up on the electrostatic potential at the slab's middle atoms, less the slab's r²SCAN+rVV10 Fermi level. The range is the span of those atoms' line-ups. That span is between single sites of a thin, relaxed slab, and isn't the mean's error. In 173 test designs the innermost atoms alone moved the mean by at most about 0.25 eV.", "bulk_HSE06_and_r2SCAN_edges_seconds_on_16_CPUs": 40, "structure_relaxed_by_PET_MAD": {"cell_angstrom": [[-7.595, 5.808, 0.0], [-7.595, -5.808, 0.0], [0.0, 0.0, 31.396]], "elements": ["Si", "Si", "Si", "Si", "N", "N", "N", "N", "N", "N", "N", "N", "N", "N", "N", "N", "Si", "Si", "Si", "Si", "Si", "Si", "Si", "Si", "N", "N", "N", "N", "N", "N", "N", "N", "Si", "Si", "Si", "Si", "Si", "Si", "Si", "Si", "N", "N", "N", "N", "N", "N", "N", "N", "N", "N", "N", "N", "Si", "Si", "Si", "Si", "Si", "Si", "Si", "Si", "N", "N", "N", "N", "N", "N", "N", "N", "N", "N", "N", "N", "Si", "Si", "Si", "Si", "Si", "Si", "Si", "Si", "N", "N", "N", "N", "N", "N", "N", "N", "Si", "Si", "Si", "Si", "Si", "Si", "Si", "Si", "N", "N", "N", "N", "N", "N", "N", "N", "N", "N", "N", "N", "Si", "Si", "Si", "Si", "Pd", "Pd", "Pd", "Pd", "Pd", "Pd", "Pd", "Pd", "Pd", "Pd", "Pd", "Pd", "Pd", "Pd", "Pd", "Pd", "Pd", "Pd", "Pd", "Pd", "Pd", "Pd", "Pd", "Pd", "Pd", "Pd", "Pd", "Pd", "Pd", "Pd", "Pd", "Pd", "Pd", "Pd", "Pd", "Pd", "Pd", "Pd", "Pd", "Pd", "Pd", "Pd", "Pd", "Pd", "Pd", "Pd", "Pd", "Pd", "Pd", "Pd", "Pd", "Pd", "Pd", "Pd", "Pd", "Pd"], "positions_angstrom": [[-6.897, 3.63, 6.013], [-6.897, 0.726, 6.013], [-6.897, -5.082, 6.013], [-6.897, -2.178, 6.013], [-10.948, -0.727, 5.623], [-3.353, 2.177, 5.623], [-10.948, 2.177, 5.623], [-3.353, -0.727, 5.623], [-13.818, -0.726, 5.5], [-6.223, 2.178, 5.5], [-6.223, -3.63, 5.5], [-6.223, -0.726, 5.5], [-8.542, -2.178, 6.26], [-8.542, -5.082, 6.26], [-8.542, 0.726, 6.26], [-8.542, 3.63, 6.26], [-9.547, -0.726, 6.452], [-9.547, -3.63, 6.452], [-9.547, 2.178, 6.452], [-1.952, -0.726, 6.452], [-12.309, -0.726, 6.474], [-4.714, 2.178, 6.474], [-12.309, 2.178, 6.474], [-4.714, -0.726, 6.474], [-5.263, 3.63, 7.446], [-5.263, 0.726, 7.446], [-12.858, 0.726, 7.446], [-5.263, -2.178, 7.446], [-9.944, -0.726, 8.165], [-9.944, -3.63, 8.165], [-9.944, 2.178, 8.165], [-2.349, -0.726, 8.165], [-10.021, -2.178, 9.063], [-2.426, 0.726, 9.063], [-10.021, 0.726, 9.063], [-10.021, 3.63, 9.063], [-5.419, 3.63, 9.233], [-5.419, 0.726, 9.233], [-13.014, 0.726, 9.233], [-5.419, -2.178, 9.233], [-13.874, -0.726, 9.655], [-6.279, 2.178, 9.655], [-6.279, -3.63, 9.655], [-6.279, -0.726, 9.655], [-8.632, -2.178, 10.09], [-1.037, 0.726, 10.09], [-8.632, 0.726, 10.09], [-8.632, 3.63, 10.09], [-11.47, -2.178, 10.01], [-3.875, 0.726, 10.01], [-11.47, 0.726, 10.01], [-3.875, -2.178, 10.01], [-7.807, -0.726, 10.495], [-7.807, -3.63, 10.495], [-7.807, 2.178, 10.495], [-7.807, 5.082, 10.495], [-11.237, -2.178, 11.736], [-3.64, 0.73, 11.738], [-11.233, 0.726, 11.734], [-3.642, -2.176, 11.737], [-7.6, -0.721, 12.214], [-7.602, -3.621, 12.207], [-7.604, 2.176, 12.212], [-7.598, 5.084, 12.201], [-10.411, -0.727, 12.214], [-10.408, -3.624, 12.213], [-10.412, 2.179, 12.209], [-2.816, -0.724, 12.206], [-5.207, 3.624, 12.456], [-5.202, 0.731, 12.464], [-12.801, 0.733, 12.445], [-5.204, -2.171, 12.465], [-13.626, -0.723, 12.903], [-6.041, 2.176, 12.931], [-6.037, -3.625, 12.916], [-6.035, -0.718, 12.933], [-8.999, -0.728, 13.25], [-8.998, -3.618, 13.243], [-9.005, 2.172, 13.242], [-1.401, -0.726, 13.227], [-9.02, -2.172, 14.213], [-1.44, 0.728, 14.169], [-9.05, 0.721, 14.2], [-9.034, 3.631, 14.178], [-13.812, -0.718, 14.605], [-6.261, 2.171, 14.648], [-6.248, -3.624, 14.626], [-6.227, -0.712, 14.645], [-6.271, 3.646, 15.566], [-6.315, 0.726, 15.634], [-6.27, -5.08, 15.564], [-6.261, -2.173, 15.591], [-9.128, -2.177, 15.974], [-1.581, 0.722, 15.904], [-9.179, 0.734, 15.951], [-9.171, 3.644, 15.919], [-10.016, -0.737, 16.426], [-10.015, -3.636, 16.323], [-10.024, 2.199, 16.338], [-2.453, -0.716, 16.323], [-4.778, 3.632, 16.434], [-4.835, 0.722, 16.572], [-12.394, 0.738, 16.483], [-4.776, -2.183, 16.486], [-7.574, -2.179, 16.653], [-7.621, -5.111, 16.615], [-7.656, 0.76, 16.658], [-7.61, 3.705, 16.631], [-11.632, -0.72, 17.029], [-4.006, 2.193, 16.965], [-11.592, 2.167, 17.037], [-4.012, -0.737, 17.061], [-12.43, -1.024, 19.165], [-15.077, -0.684, 18.11], [-16.716, -2.669, 19.103], [-10.792, 1.059, 19.054], [-16.23, 1.787, 19.059], [-17.866, -0.238, 19.042], [-19.517, -2.329, 19.07], [-13.597, 1.381, 19.098], [-18.948, 2.284, 19.188], [-20.58, 0.178, 19.018], [-14.714, 3.88, 18.684], [-14.066, -3.053, 19.094], [-23.18, 0.641, 18.732], [-17.327, 4.393, 18.968], [-10.928, -0.521, 21.385], [-13.696, -0.104, 21.375], [-15.3, -2.155, 21.352], [-16.887, -4.269, 21.324], [-14.756, 2.405, 21.322], [-16.366, 0.296, 21.324], [-18.017, -1.778, 21.367], [-12.046, 1.955, 21.374], [-17.433, 2.812, 21.362], [-19.088, 0.706, 21.389], [-20.749, -1.344, 21.3], [-20.186, 3.214, 21.425], [-21.812, 1.141, 21.322], [-15.811, 4.886, 21.212], [-9.478, -0.007, 23.649], [-12.191, 0.408, 23.649], [-13.818, -1.666, 23.649], [-15.446, -3.74, 23.649], [-13.276, 2.897, 23.649], [-14.903, 0.823, 23.649], [-16.531, -1.251, 23.649], [-18.158, -3.326, 23.649], [-15.988, 3.312, 23.649], [-17.616, 1.238, 23.649], [-19.243, -0.836, 23.649], [-18.701, 3.727, 23.649], [-20.328, 1.653, 23.649], [-21.956, -0.422, 23.649], [-12.372, -1.113, 25.896], [-15.084, -0.698, 25.896], [-16.712, -2.773, 25.896], [-10.744, 0.961, 25.896], [-16.169, 1.791, 25.896], [-17.797, -0.283, 25.896], [-19.424, -2.358, 25.896], [-13.457, 1.376, 25.896], [-18.882, 2.206, 25.896], [-20.509, 0.131, 25.896], [-14.542, 3.865, 25.896], [-13.999, -3.187, 25.896], [-23.222, 0.546, 25.896], [-17.254, 4.28, 25.896]]}, "structure_relaxed_by_DFT": {"cell_angstrom": [[-7.595, 5.808, 0.0], [-7.595, -5.808, 0.0], [0.0, 0.0, 31.396]], "elements": ["Si", "Si", "Si", "Si", "N", "N", "N", "N", "N", "N", "N", "N", "N", "N", "N", "N", "Si", "Si", "Si", "Si", "Si", "Si", "Si", "Si", "N", "N", "N", "N", "N", "N", "N", "N", "Si", "Si", "Si", "Si", "Si", "Si", "Si", "Si", "N", "N", "N", "N", "N", "N", "N", "N", "N", "N", "N", "N", "Si", "Si", "Si", "Si", "Si", "Si", "Si", "Si", "N", "N", "N", "N", "N", "N", "N", "N", "N", "N", "N", "N", "Si", "Si", "Si", "Si", "Si", "Si", "Si", "Si", "N", "N", "N", "N", "N", "N", "N", "N", "Si", "Si", "Si", "Si", "Si", "Si", "Si", "Si", "N", "N", "N", "N", "N", "N", "N", "N", "N", "N", "N", "N", "Si", "Si", "Si", "Si", "Pd", "Pd", "Pd", "Pd", "Pd", "Pd", "Pd", "Pd", "Pd", "Pd", "Pd", "Pd", "Pd", "Pd", "Pd", "Pd", "Pd", "Pd", "Pd", "Pd", "Pd", "Pd", "Pd", "Pd", "Pd", "Pd", "Pd", "Pd", "Pd", "Pd", "Pd", "Pd", "Pd", "Pd", "Pd", "Pd", "Pd", "Pd", "Pd", "Pd", "Pd", "Pd", "Pd", "Pd", "Pd", "Pd", "Pd", "Pd", "Pd", "Pd", "Pd", "Pd", "Pd", "Pd", "Pd", "Pd"], "positions_angstrom": [[-6.897, 3.63, 6.013], [-6.897, 0.726, 6.013], [-6.897, -5.082, 6.013], [-6.897, -2.178, 6.013], [-10.948, -0.727, 5.623], [-3.353, 2.177, 5.623], [-10.948, 2.177, 5.623], [-3.353, -0.727, 5.623], [-13.818, -0.726, 5.5], [-6.223, 2.178, 5.5], [-6.223, -3.63, 5.5], [-6.223, -0.726, 5.5], [-8.542, -2.178, 6.26], [-8.542, -5.082, 6.26], [-8.542, 0.726, 6.26], [-8.542, 3.63, 6.26], [-9.547, -0.726, 6.452], [-9.547, -3.63, 6.452], [-9.547, 2.178, 6.452], [-1.952, -0.726, 6.452], [-12.309, -0.726, 6.474], [-4.714, 2.178, 6.474], [-12.309, 2.178, 6.474], [-4.714, -0.726, 6.474], [-5.263, 3.63, 7.446], [-5.263, 0.726, 7.446], [-12.858, 0.726, 7.446], [-5.263, -2.178, 7.446], [-9.944, -0.726, 8.165], [-9.944, -3.63, 8.165], [-9.944, 2.178, 8.165], [-2.349, -0.726, 8.165], [-10.021, -2.178, 9.063], [-2.426, 0.726, 9.063], [-10.021, 0.726, 9.063], [-10.021, 3.63, 9.063], [-5.419, 3.63, 9.233], [-5.419, 0.726, 9.233], [-13.014, 0.726, 9.233], [-5.419, -2.178, 9.233], [-13.874, -0.726, 9.655], [-6.279, 2.178, 9.655], [-6.279, -3.63, 9.655], [-6.279, -0.726, 9.655], [-8.632, -2.178, 10.09], [-1.037, 0.726, 10.09], [-8.632, 0.726, 10.09], [-8.632, 3.63, 10.09], [-11.47, -2.178, 10.01], [-3.875, 0.726, 10.01], [-11.47, 0.726, 10.01], [-3.875, -2.178, 10.01], [-7.807, -0.726, 10.495], [-7.807, -3.63, 10.495], [-7.807, 2.178, 10.495], [-7.807, 5.082, 10.495], [-11.235, -2.176, 11.735], [-3.639, 0.731, 11.736], [-11.232, 0.728, 11.734], [-3.64, -2.174, 11.736], [-7.598, -0.722, 12.212], [-7.601, -3.622, 12.204], [-7.602, 2.175, 12.21], [-7.596, 5.084, 12.198], [-10.408, -0.725, 12.209], [-10.407, -3.623, 12.207], [-10.409, 2.18, 12.204], [-2.811, -0.723, 12.199], [-5.207, 3.627, 12.449], [-5.202, 0.732, 12.459], [-12.802, 0.736, 12.438], [-5.204, -2.168, 12.457], [-13.625, -0.72, 12.902], [-6.039, 2.178, 12.927], [-6.037, -3.621, 12.912], [-6.034, -0.717, 12.933], [-8.997, -0.724, 13.242], [-8.998, -3.618, 13.235], [-9.004, 2.175, 13.234], [-1.4, -0.724, 13.22], [-9.024, -2.17, 14.2], [-1.44, 0.729, 14.16], [-9.049, 0.725, 14.192], [-9.032, 3.633, 14.168], [-13.828, -0.714, 14.6], [-6.265, 2.173, 14.64], [-6.263, -3.618, 14.617], [-6.242, -0.71, 14.642], [-6.287, 3.648, 15.563], [-6.331, 0.729, 15.63], [-6.289, -5.074, 15.558], [-6.285, -2.172, 15.594], [-9.141, -2.177, 15.954], [-1.593, 0.721, 15.893], [-9.181, 0.738, 15.94], [-9.184, 3.644, 15.905], [-10.028, -0.732, 16.39], [-10.031, -3.634, 16.3], [-10.038, 2.198, 16.317], [-2.466, -0.717, 16.304], [-4.793, 3.643, 16.427], [-4.844, 0.724, 16.556], [-12.406, 0.743, 16.455], [-4.787, -2.181, 16.469], [-7.597, -2.19, 16.657], [-7.638, -5.109, 16.611], [-7.662, 0.768, 16.664], [-7.627, 3.701, 16.627], [-11.637, -0.706, 17.025], [-4.019, 2.199, 16.956], [-11.602, 2.168, 17.039], [-4.021, -0.739, 17.066], [-12.44, -1.029, 19.156], [-15.09, -0.684, 18.125], [-16.739, -2.689, 19.052], [-10.81, 1.047, 19.034], [-16.246, 1.786, 18.994], [-17.876, -0.236, 19.022], [-19.528, -2.329, 19.044], [-13.612, 1.378, 19.056], [-18.955, 2.285, 19.177], [-20.587, 0.197, 18.969], [-14.72, 3.894, 18.693], [-14.084, -3.052, 19.017], [-23.215, 0.624, 18.747], [-17.35, 4.379, 18.94], [-10.916, -0.528, 21.342], [-13.696, -0.09, 21.337], [-15.287, -2.144, 21.289], [-16.874, -4.262, 21.281], [-14.754, 2.406, 21.281], [-16.363, 0.301, 21.273], [-18.004, -1.785, 21.326], [-12.043, 1.959, 21.335], [-17.42, 2.807, 21.319], [-19.082, 0.697, 21.349], [-20.75, -1.338, 21.25], [-20.19, 3.22, 21.381], [-21.796, 1.155, 21.273], [-15.805, 4.895, 21.159], [-9.459, -0.01, 23.594], [-12.171, 0.405, 23.594], [-13.799, -1.669, 23.594], [-15.426, -3.743, 23.594], [-13.256, 2.894, 23.594], [-14.884, 0.82, 23.594], [-16.512, -1.254, 23.594], [-18.139, -3.328, 23.594], [-15.969, 3.309, 23.594], [-17.596, 1.235, 23.594], [-19.224, -0.839, 23.594], [-18.682, 3.724, 23.594], [-20.309, 1.65, 23.594], [-21.936, -0.424, 23.594], [-12.352, -1.116, 25.841], [-15.065, -0.701, 25.841], [-16.692, -2.775, 25.841], [-10.725, 0.958, 25.841], [-16.15, 1.788, 25.841], [-17.777, -0.286, 25.841], [-19.405, -2.36, 25.841], [-13.437, 1.373, 25.841], [-18.862, 2.203, 25.841], [-20.49, 0.129, 25.841], [-14.522, 3.862, 25.841], [-13.98, -3.19, 25.841], [-23.202, 0.544, 25.841], [-17.235, 4.277, 25.841]]}, "notes_on_the_results": {"warnings": ["The ceramic's highest atom, from which the height is taken, is one Si that stands 0.38 Å higher than the top of the bare face. It needn't have risen alone."]}, "run_times": ["search of a film's placings with PET-MAD (168 atoms): 169 s on 16 vCPUs (AMD EPYC).", "r²SCAN+rVV10 relaxation of a slab, 5 runs (56 to 168 atoms): 44 to 887 s each on 16 vCPUs (AMD EPYC).", "r²SCAN+rVV10 levels of a slab (168 atoms): 185 s on 16 vCPUs (AMD EPYC)."]}